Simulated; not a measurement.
{"formula": "In2Ge2O7", "space_group": "C2/m", "property": "a calculation that gave no result", "of": {"calculation": "a search for hops in a learned potential", "settings": {"ion": "In", "by": "interstitial"}}, "method": {"name": "a search for hops in a learned potential, for the crystal as relaxed in r²SCAN", "program": "UPET 0.3.1, and the DFT code"}, "notes": ["The remaining notes are on the crystal's structure and ground state.", "The gap in r²SCAN is typically 20 to 30% too narrow, by our tests."], "structure": {"cell": {"a": 6.7, "b": 8.825, "c": 4.944, "beta": 102.47}, "sites": [["In", "4g", 0, 0.3072, 0], ["Ge", "4i", 0.2338, 0, 0.407], ["O", "2c", 0, 0, 0.5], ["O", "4i", 0.4087, 0, 0.7269], ["O", "8j", 0.2399, 0.1654, 0.2116]], "relaxed_in": "r²SCAN", "starting_structure": "a measured one from the Crystallography Open Database"}, "ground_state": {"method": "r²SCAN", "program": "dft", "energy_above_hull_meV_per_atom": 0, "magnetic_order": "none"}, "notes_on_the_results": {"notes": ["No barrier is given for interstitial In, since the search in the learned potential failed to reach the saddle of a hop that may decide the barrier, and a second search, in PET-OMat, gave no sound path either. So DFT had no sound path to calculate. The search ran in the learned potential PET-MAD, in a supercell of 55 atoms that repeats every 8.8 Å, with the crystal's lattice held. The interstitial and its saddles were then relaxed again in a cell of 275 atoms (16.4 Å), whose energies are given. The potential has no notion of charge. The interstitial can rest in several forms. Form A is at (0.42, 0.21, 0.38), with 4 O at 2.23 to 2.54 Å, 1 more O at 2.67 Å and 3 Ge at 2.90 to 3.09 Å (2 atoms of O have moved up to 1.2 Å). Form B, which is 0.01 eV lower, is at (0.15, 0.19, 0.84), with 4 O at 2.15 to 2.42 Å and 4 Ge at 2.92 to 3.31 Å. Energies are counted from the interstitial's lowest form. The interstitial's lowest hops are one from form A to form A, in which 2 atoms move together, by 2.04 and 2.04 Å, with its saddle at 0.47 eV in the smaller cell; one from form B to form A, in which 2 atoms move together, by 2.04 and 1.74 Å, at 0.76 eV in the smaller cell; one from form B to form A, of 1.36 Å, at 0.78 eV in the smaller cell; one from form B to form B, in which 2 atoms move together, by 1.74 and 1.74 Å, at 0.78 eV in the smaller cell; one from form B to form A, of 4.40 Å, at 0.91 eV (1.66 in the smaller cell). A saddle that is given only for the smaller cell couldn't be followed into the larger. Of 40 candidate hops, 15 were followed to a saddle. As the potential relaxes them, without DFT, the hops that it followed to a saddle cross the crystal along c at 0.95 eV, which fails a check and may be far off. That figure doesn't count as a value. Halfway along, and roughly relaxed by the potential in the smaller cell, one hop whose saddle wasn't reached lies at 0.88 eV. The search broke down there, so that is no result. Its band had its highest image at 3.78 eV when given up, which is no result either. The search was then repeated with PET-OMat as the potential. As the potential relaxes them, without DFT, the hops that it followed to a saddle cross the crystal along c at 0.93 eV, which fails a check and may be far off. That figure doesn't count as a value. Halfway along, and roughly relaxed by the potential in the smaller cell, one hop whose saddle wasn't reached lies at 0.33 eV. The search broke down there, so that is no result. Its band had its highest image at 4.69 eV when given up, which is no result either. Every barrier, place, length and energy here, but the perfect crystal's, comes from structures that the learned potential relaxed and DFT didn't. Fixed settings of the search for hops, unless a run says otherwise: BFGS relaxes the defect's forms to 0.015 eV/Å or for 150 steps, whichever comes first. A band starts with 5 to 9 images between its ends, and has springs of 1 eV/Å² and the improved tangent. FIRE moves it to 0.3 eV/Å or for 25 steps, and then, with its top image climbing and looser limits for the others, to 0.04 eV/Å or for 80 steps. A band that passes a resting place is split there. A top image that hasn't settled is then moved on its own, by BFGS. A hop is given up if its ends relax to other places, if over 0.12 eV/Å is left on its top image, or if an atom jumps over 2.2 Å between images. In a larger cell BFGS relaxes each form and saddle to 0.01 eV/Å or for 110 steps, with a saddle kept from moving along its band. Any band still running 120 minutes into the search is stopped, and so is any relaxation at 180 minutes. Within one search, any second potential only recalculates the energies, with no atom moved, and its figures aren't given here."]}, "run_times": {"this_calculation": ["The learned potential PET-MAD, relaxations and nudged elastic bands for an interstitial's hops (56 atoms, at least 15 paths, minima and saddles relaxed again with 276 atoms): 1.9 h on 16 vCPUs (AMD EPYC).", "The learned potential PET-OMat, relaxations and nudged elastic bands for an interstitial's hops (56 atoms, at least 7 paths, minima and saddles relaxed again with 276 atoms): 53 min on 16 vCPUs (Intel Xeon).", "Together these used 45 vCPU-hours."]}}